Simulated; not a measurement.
{"formula": "MgZrGa2", "space_group": "P4/mmm", "property": "orbital make-up of the electronic states", "method": {"name": "r²SCAN, with Löwdin's projections of the states", "program": "our DFT code", "known_error": "In our tests on 61 crystals, our DFT code and VASP agreed within 0.05 eV on a centre and 1 point on a share nine times in ten, but another choice of orbitals often changes a share by 10 to 60% of itself, and typically moves a centre by 0.1 eV, or by 0.3 for an early metal's d and 0.7 for a metal's p."}, "notes": ["Our DFT code projects the states on free atoms' orbitals, made orthogonal by Löwdin's method, and our own script averages over energy, so counts and shares are approximate.", "A shell's centre is the mean energy of the middle 80% of its filled states, over all its element's atoms, and its marks are the means around their 10% and 90% points. Its count includes its share of the bonds, so a formally empty shell has one too.", "Energies are from the Fermi level, and states are counted down to −17 eV. A shell may have gaps between its marks, so its centre is a mean and needn't be a level. Weight in a distant band can pull a mark far out, and the centre too.", "Densities of states are of both spins, and are converged to about 5%, except beside narrow peaks and in dips. Those at the Fermi level are averaged over about 0.1 eV, so beside a steep edge they take in its tail.", "The rest of the states lies in shells that aren't named, such as most elements' outer s, or in no orbital, as between the atoms. Most metals' empty p shells aren't projected on, so their neighbours' counts and shares take in part of that weight."], "structure": {"cell": {"a": 4.222, "c": 4.002}, "sites": [["Mg", "1a", 0, 0, 0], ["Zr", "1c", 0.5, 0.5, 0], ["Ga", "2e", 0, 0.5, 0.5]], "relaxed_in": "r²SCAN", "starting_structure": "a calculated one from the Open Quantum Materials Database"}, "values": {"filled_shells": {"Zr 4d": {"electrons_per_atom": 3.5, "centre_eV": -2.22, "lower_mark_eV": -5.8, "upper_mark_eV": -0.5}, "Ga 4s": {"electrons_per_atom": 1.2, "centre_eV": -6.83, "lower_mark_eV": -9.2, "upper_mark_eV": -3.4}, "Ga 4p": {"electrons_per_atom": 2.4, "centre_eV": -3.22, "lower_mark_eV": -7.3, "upper_mark_eV": -1.2}}, "states_at_the_fermi_level_per_eV_per_atom": 0.27, "mean_states_per_eV_per_atom_in_ranges_from_the_fermi_level": {"−1.5 to 0 eV": 0.33, "−0.3 to 0 eV": 0.3, "0 to 0.3 eV": 0.25, "0 to 1.5 eV": 0.44}, "shares_at_the_fermi_level_percent": {"Zr 4d": 60, "Ga 4p": 26, "Ga 4s": 6, "the rest": 9}, "states_at_the_fermi_level_per_eV_per_atom_of_its_element": {"Zr 4d": 0.65, "Ga 4s": 0.033, "Ga 4p": 0.14}}, "ground_state": {"method": "r²SCAN", "program": "our DFT code", "energy_above_hull_meV_per_atom": 8, "magnetic_order": "none"}, "notes_on_the_results": {"notes": ["Within 1.5 eV of the Fermi level the density of states, per eV and atom and averaged over about 0.1 eV, is highest (0.62) at the lower end of that range. Within 1.5 eV of the Fermi level it is lowest (0.22) at +0.30 eV."]}, "run_times": {"this_property": ["Our DFT code, r²SCAN single point with density of states (4 atoms, 9×9×9 k-mesh, 16×16×16 k-mesh for the density of states): 21 s on 4 vCPUs (AMD EPYC)."]}}